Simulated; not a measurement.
{"formula": "Mg2ZnTe3", "space_group": "Cc", "property": "point defect", "of": {"defect": "Te vacancy", "site": ["Te", "4a", 0.3824, 0.077, 0.1364]}, "method": {"name": "HSE06 supercell at one k-point, with the atoms held where r²SCAN+rVV10 left them after a search in PBEsol, and corrected for its size", "program": "VASP 6.6.1, with our DFT code for the band gap and the permittivities, and pydefect 0.10.1 for the correction", "known_error": "Seven anion vacancies' levels were 0.5 eV from measured ones on average."}, "notes": ["Only the nearest neighbours are listed, so longer bonds may be left out.", "The remaining notes are on the crystal's structure and ground state.", "The gap in r²SCAN+rVV10 is typically 20 to 30% too narrow, by our tests.", "With spin–orbit coupling a gap in r²SCAN+rVV10 is usually too narrow, so it needn't be nearer the real one than the gap without."], "caution": "Some of these results are doubtful; see the notes after them.", "values": {"host_band_gap_eV": 2.93, "stable_charges": [2, 0, -2], "transition_levels": [{"charges": "+2/0", "above_valence_band_eV": 1.49, "below_conduction_band_eV": 1.44}, {"charges": "0/-2", "above_valence_band_eV": 2.3, "below_conduction_band_eV": 0.63}]}, "structure": {"cell": {"a": 7.737, "b": 13.444, "c": 7.714, "beta": 109.17}, "sites": [["Mg", "4a", 0, 0.0841, 0], ["Mg", "4a", 0.0006, 0.253, 0.5006], ["Zn", "4a", 0.0012, 0.4199, 0.0014], ["Te", "4a", 0.3633, 0.4159, 0.1189], ["Te", "4a", 0.3799, 0.2421, 0.6199], ["Te", "4a", 0.3824, 0.077, 0.1364]], "relaxed_in": "r²SCAN+rVV10", "starting_structure": "a calculated one from the Alexandria database"}, "ground_state": {"method": "r²SCAN+rVV10", "program": "our DFT code", "energy_above_hull_meV_per_atom": 14, "magnetic_order": "none"}, "notes_on_the_results": {"notes": ["Charges from +2 to −4 were calculated, in a supercell of 48 atoms whose images lie 11.8 Å apart. There, at one mean-value k-point, away from Γ, VASP relaxed 21 defect structures with PBEsol, and then, with r²SCAN+rVV10, the best at each charge that the defect held. A relaxation stops, often at its first step in the second functional, once it is predicted to gain under 4 meV more in the first or 8 meV in the second, and that gain is counted. One that runs out of steps may have up to 50 meV left. The size correction (after Kumagai and Oba) uses a static permittivity of 8.2. Of three sites it is on the one that is lowest at a charge of +2, by 0.14 and 0.16 eV in PBEsol. Its other charges were started only there, and on another site its levels may differ.", "VASP then ran HSE06 on five of the defect's structures and on the perfect cell, with the atoms held. Those are the states that were stable in r²SCAN or might become so, and the hybrid hasn't tested any other charge. The valence-band top is the perfect cell's highest level, moved by r²SCAN's step from its k-point to the true top, and the gap of 2.9 eV is HSE06's by our DFT code. These values leave out spin–orbit coupling, which narrows the ground state's gap by 0.25 eV.", "As the Fermi level rises through the gap, the defect's charge goes from +2 to 0, then −2. (+2/0) lies 1.49 eV above the valence-band top and 1.44 eV below the conduction-band bottom. It takes more than one electron at once (negative U), and there the charge +1 lies 0.24 eV higher. (0/−2) lies 2.30 eV above the valence-band top and 0.63 eV below the conduction-band bottom. It takes more than one electron at once (negative U), and there the charge −1 lies 0.19 eV higher.", "Counting from the valence-band top, the study from r²SCAN+rVV10's energies, in the same gap, has (+2/0) at 1.36 eV; (0/−2) at 2.24 eV.", "At a charge of +2, its 2 nearest Zn (at first 2.65 Å away) move about 0.7 Å outwards, and its 2 nearest Mg (at first 2.79 Å away) move about 0.7 Å outwards. At a charge of 0, its 2 nearest Zn (at first 2.65 Å away) move by up to 0.7 Å outwards and 0.8 Å inwards, and its 2 nearest Mg (at first 2.79 Å away) move about 0.5 Å inwards. At a charge of −2, one Zn atom nearby moves 1.4 Å, and then has 1 Mg at 2.66 Å and 2 Te at 2.85 Å, while one other Zn atom moves 1.2 Å towards the site.", "HSE06 often makes so wide a gap too narrow, by a few tenths of an eV or, in the widest, by over 2 eV, so levels may lie further from one edge or both than is given, and one just inside the true gap may be missed."]}, "run_times": {"this_property": ["Our DFT code, r²SCAN single point, 2 runs (12 atoms): 28 s (3×3×3 k-mesh) and 40 s (5×5×5 k-mesh) on 4 vCPUs.", "Our DFT code, r²SCAN single point with band energies, 3 runs (12 atoms): from 17 s (4×4×4 k-mesh, bands at 4 k-points) to 2.6 min (3×3×3 k-mesh, bands at 80 k-points) on 4 vCPUs, summing to 3.2 min.", "Our DFT code, HSE06 single point with band energies (12 atoms, 3×3×3 k-mesh, bands at 3 k-points): 75 s on 16 vCPUs (AMD EPYC).", "Our DFT code, r²SCAN DFPT Γ-point phonons, permittivity and Born charges with their ground state (12 atoms, 36 k-points, further k-points of its own for the field's response): 8.8 min on 4 vCPUs (Intel Xeon Platinum 8259CL).", "pydefect, finite-size charge corrections, 28 runs: 2 to 4 s each on 4 vCPUs, summing to 75 s.", "Its runs, timed or not, include those on the perfect crystal, and the semilocal search for the defect's structures."]}}